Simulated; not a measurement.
{"formula": "TlNiRu2O8", "space_group": "C2/m", "property": "electric field gradients and quadrupole couplings", "method": {"name": "r²SCAN+U (U = 2.4 eV on Ni)", "program": "our DFT code", "known_error": "In our tests on 74 crystals, none a known magnet or with a U, 83 quadrupole couplings lay typically 10% from the measured ones, but small ones can be far off, and in four salts with nearly degenerate d orbitals Fe's Mössbauer splittings were mostly 1.6 to 3 times too large."}, "notes": ["The gradients are for atoms at rest. Vzz is the tensor's principal value of largest size. A coupling is the size of eQVzz/h, for the isotope's tabulated quadrupole moment Q (Stone, IAEA, INDC(NDS)-0833, 2021). A site's number counts its element's sites in the structure's order.", "Spin–orbit coupling is left out, which can move the gradients at and beside Tl. In our tests it moved some heavy elements' by next to nothing, and Bi's in Bi₂Se₃ by over half.", "The gradient at Ni is less sure than the known error says. In our repeats of gradients over 0.3 × 10²¹ V/m² that passed our other checks, our DFT code's and VASP's sizes differed by over a quarter at 17 of 48 sites of Ni and 12 of 44 of Ir, against 4% of all others.", "We haven't compared a gradient at Tl with measurement, so the known error doesn't cover it.", "The gradients are those of the magnetic state, whose order, uneven filling of the orbitals or slight distortion can give a site a gradient or an asymmetry that the structure's symmetry forbids. Where it makes a site's atoms differ, the largest is given. An NQR line leaves out the hyperfine field of that order, which would split it.", "The remaining notes are on the crystal's structure and ground state.", "The magnetic orders were compared without spin–orbit coupling, which is strong on Ru, and can change which is lowest.", "r²SCAN+U can choose the wrong magnetic order, or give one to a crystal that really has none."], "caution": "Some of these results are doubtful; see the notes after them.", "values": {"sites": {"Tl": {"Vzz_1e21_V_per_m2": -12.8, "asymmetry": 0.05}, "Ni": {"Vzz_1e21_V_per_m2": -2.82, "asymmetry": 0.17, "isotope": "61Ni", "quadrupole_coupling_size_MHz": 11.0, "highest_NQR_line_MHz": 5.54}, "Ru": {"Vzz_1e21_V_per_m2": -2.84, "asymmetry": 0.51, "isotope": "101Ru", "quadrupole_coupling_size_MHz": 31.5, "highest_NQR_line_MHz": 9.05}, "O1": {"Vzz_1e21_V_per_m2": 8.07, "asymmetry": 0.15, "Vzz_axis": "towards a neighbouring Ru", "isotope": "17O", "quadrupole_coupling_size_MHz": 4.99, "highest_NQR_line_MHz": 1.49}, "O2": {"Vzz_1e21_V_per_m2": 7.83, "asymmetry": 0.39, "Vzz_axis": "towards a neighbouring Ru", "isotope": "17O", "quadrupole_coupling_size_MHz": 4.85, "highest_NQR_line_MHz": 1.41}, "O3": {"Vzz_1e21_V_per_m2": 8.69, "asymmetry": 0.43, "Vzz_axis": "towards a neighbouring Ru", "isotope": "17O", "quadrupole_coupling_size_MHz": 5.38, "highest_NQR_line_MHz": 1.56}}}, "structure": {"cell": {"a": 8.34, "b": 5.746, "c": 7.819, "beta": 97.15}, "sites": [["Tl", "2a", 0, 0, 0], ["Ni", "2c", 0, 0, 0.5], ["Ru", "4i", 0.3884, 0, 0.7043], ["O", "4i", 0.2388, 0, 0.526], ["O", "4i", 0.3171, 0, 0.9025], ["O", "8j", -0.0026, 0.2446, 0.3103]], "relaxed_in": "r²SCAN+U (U = 2.4 eV on Ni)", "starting_structure": "a calculated one from the Alexandria database"}, "ground_state": {"method": "r²SCAN+U", "program": "our DFT code", "energy_above_hull_meV_per_atom": 115, "magnetic_order": "ferrimagnetic"}, "notes_on_the_results": {"notes": ["By Löwdin's projections, O1's p orbital along the axis of Vzz holds 1.44 electrons, and the two across it 1.67 each on average; O2's p orbital along the axis of Vzz holds 1.40 electrons, and the two across it 1.64 each on average; O3's p orbital along the axis of Vzz holds 1.44 electrons, and the two across it 1.68 each on average. These counts move charge from anions to cations, so they compare only between sites with like neighbours, and to about 0.03 electron. In our tests such counts followed large changes of a gradient, but not always those of about 10%.", "At Tl, Ni and Ru, a coarser mesh of k-points may change the gradient by up to a quarter, or by 0.04 × 10²¹ V/m² where it is small.", "The remaining notes are on the crystal's structure and ground state.", "The electrons with a U may settle in several states, and this is the lowest that a search found in this cell.", "The crystal comes out as a metal with its U, which suits insulators: a U favours moments, and an order of charges or orbitals that would open a gap can be missed."]}, "run_times": {"this_property": ["Our DFT code, r²SCAN+U single point with electric field gradients, 2 runs (12 atoms, spin-polarised): 58 s (500 k-points) and 97 s (1,024 k-points) on 16 vCPUs (Intel Xeon).", "Our DFT code, r²SCAN+U single point (12 atoms, 512 k-points, spin-polarised): 90 s on 16 vCPUs (Intel Xeon).", "Together these used 65 vCPU-minutes."]}}